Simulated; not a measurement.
{"formula": "SrFe2O(BO3)2", "space_group": "R32", "property": "band gap", "method": {"name": "HSE06, without phonons or spin–orbit coupling", "program": "dft", "known_error": "In our tests on 44 magnetic insulators of 3d metals, HSE06 missed the measured gap, mostly an edge of absorption, by 0.7 eV on average, and was usually too wide."}, "notes": ["Whether the gap is direct is judged in the zone of the magnetic cell, which is twice as large as the crystal's primitive cell and folds its bands.", "Excitations within a partly filled d shell can absorb light far below this gap.", "The remaining notes are on the crystal's structure and ground state.", "r²SCAN+U can choose the wrong magnetic order, or give one to a crystal that really has none."], "caution": "The crystal's structure or ground state is in some doubt; see the notes after the results.", "values": {"band_gap_eV": 4.56, "gap_type": "direct", "least_direct_gap_eV": 4.56, "sizes_of_the_largest_moments_within_atomic_spheres_μB": {"Fe": 3.72}}, "structure": {"cell": {"a": 5.028, "c": 24.967}, "sites": [["Sr", "3a", 0, 0, 0], ["Fe", "6c", 0, 0, 0.4289], ["B", "6c", 0, 0, 0.2678], ["O", "3b", 0, 0, 0.5], ["O", "18f", 0.036, 0.7468, 0.2696]], "relaxed_in": "r²SCAN+U (U = 2.5 eV on Fe)", "starting_structure": "a calculated one from the Alexandria database"}, "ground_state": {"method": "r²SCAN+U", "program": "dft", "energy_above_hull_meV_per_atom": 67, "band_gap_eV": 3.4, "magnetic_order": "antiferromagnetic"}, "notes_on_the_results": {"notes": ["The remaining notes are on the crystal's structure and ground state.", "In its magnetic order, a distortion shifts atoms by up to 0.01 Å, which is averaged out in the structure that is given."]}, "run_times": {"this_property": ["HSE06 single point with band energies (24 atoms, 16 k-points, bands at 4 k-points, spin-polarised): 86 s on 16 vCPUs (AMD EPYC)."]}}